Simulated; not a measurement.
{"formula": "Y2ScInS6", "space_group": "R3", "property": "point defect", "of": {"defect": "Sn on In's site"}, "method": {"name": "HSE06 supercell at one k-point, with the atoms held where r²SCAN left them after a search in PBEsol, and corrected for its size", "program": "VASP 6.6.1, with our DFT code for the band gap and the permittivities, and pydefect 0.10.1 for the correction"}, "notes": ["Charges from +1 to −1 were calculated, in a supercell of 50 atoms whose images lie 9.8 Å apart. There, at one mean-value k-point, away from Γ, VASP relaxed eleven defect structures with PBEsol, and then, with r²SCAN, the best at each charge that the defect held. A relaxation stops, often at its first step in the second functional, once it is predicted to gain under 4 meV more in the first or 8 meV in the second, and that gain is counted. One that runs out of steps may have up to 50 meV left. The size correction (after Kumagai and Oba) uses a static permittivity of 18 to 20 by axis.", "Only the nearest neighbours are listed, so longer bonds may be left out.", "The remaining notes are on the crystal's structure and ground state.", "The gap in r²SCAN is typically 20 to 30% too narrow, by our tests."], "caution": "Some of these results are doubtful; see the notes after them.", "values": {"host_band_gap_eV": 2.65, "stable_charges": [1, -1], "further_charges_may_be_stable": true, "transition_levels": [{"charges": "+1/-1", "above_valence_band_eV": 1.74, "below_conduction_band_eV": 0.9}]}, "structure": {"cell": {"a": 6.731, "c": 17.961}, "sites": [["Y", "3a", 0, 0, 0], ["Y", "3a", 0, 0, 0.4954], ["Sc", "3a", 0, 0, 0.6978], ["In", "3a", 0, 0, 0.2024], ["S", "9b", 0.0415, 0.348, 0.7683], ["S", "9b", 0.0427, 0.684, 0.2684]], "relaxed_in": "r²SCAN", "starting_structure": "a calculated one from the Alexandria database"}, "ground_state": {"method": "r²SCAN", "program": "our DFT code", "energy_above_hull_meV_per_atom": 52, "magnetic_order": "none"}, "notes_on_the_results": {"notes": ["VASP then ran HSE06 on three of the defect's structures and on the perfect cell, with the atoms held. Those are the states that were stable in r²SCAN or might become so, and the hybrid hasn't tested any other charge. The valence-band top is the perfect cell's highest level, moved by r²SCAN's step from its k-point to the true top, and the gap of 2.6 eV is HSE06's by our DFT code.", "As the Fermi level rises through the gap, the defect's charge goes from +1 to −1. (+1/−1) lies 1.74 eV above the valence-band top and 0.90 eV below the conduction-band bottom. It takes more than one electron at once, but there the charge 0 lies 0.01 eV higher, so near that a negative U isn't shown.", "Counting from the valence-band top, the study from r²SCAN's energies, in the same gap, has (+1/0) at 1.72 eV; (0/−1) at 1.75 eV.", "At a charge of +1, it has 6 S at 2.53 to 2.67 Å, where In had 6 S at 2.57 to 2.74 Å. At a charge of −1, it has 6 S at 2.70 to 2.88 Å, where In had 6 S at 2.57 to 2.74 Å.", "HSE06 often makes so wide a gap too narrow, by a few tenths of an eV or, in the widest, by over 2 eV, so levels may lie further from one edge or both than is given, and one just inside the true gap may be missed."], "on_the_method": {"known_error": "Twenty donors' levels were 0.13 eV from measured ones on average, but the eight deeper than 0.1 eV were 0.3 off and the worst 1.2."}}, "run_times": {"this_property": ["Our DFT code, r²SCAN single point (10 atoms, 50 k-points): 8 s on 4 vCPUs (Intel Xeon).", "Our DFT code, HSE06 single point with band energies (10 atoms, 50 k-points, bands at 2 k-points): 43 s on 16 vCPUs (AMD EPYC).", "Our DFT code, r²SCAN single point with band energies (10 atoms, 98 k-points, bands at 4 k-points): 13 s on 4 vCPUs (Intel Xeon).", "Our DFT code, r²SCAN DFPT Γ-point phonons, permittivity and Born charges with their ground state (10 atoms, 4×4×4 k-mesh, further k-points of its own for the field's response): 39 s on 16 vCPUs (Intel Xeon).", "pydefect, finite-size charge corrections, 12 runs: 2 s each on 4 vCPUs, summing to 24 s.", "Its runs, timed or not, include those on the perfect crystal, and the semilocal search for the defect's structures."]}}